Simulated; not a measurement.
{"film": "amorphous In–Ga–Zn oxide (In:Ga:Zn = 1:1:4)", "defect": "one added F", "series": "Added F atoms in amorphous In–Ga–Zn oxide (In:Ga:Zn = 1:1:4), from site to site", "method": "Plane-wave PAW DFT in our DFT code, at the one k-point (¼, ¼, ¼) and at the film's own fixed lattice. r²SCAN found the structures, with the middle of a smooth cutoff at 330 eV in the searches and then at 540 eV. HSE06, DD-PBE0 and HISS are single points at those structures, at 510 eV. DD-PBE0 has 1/ε∞ = 0.272 of exact exchange, by the film's calculated ε∞, and HISS is a double range-separated hybrid. An even number of electrons was relaxed without spin, and then tested for a lower magnetic state in r²SCAN, but not in the hybrids. \"HSE06, relaxed\" is no single point, but has each structure converged again in HSE06. At each charge DFT relaxed starting structures about the site. Where a first round of those gave a form of the wanted sort, with an even number of electrons, a learned potential proposed more. The lowest form of that sort was taken, which needn't be the lowest in the cell. Where hops were searched, it then settled, step by step, into any lower minimum that it reaches with its charge kept, either over less than 0.2 eV or, if that minimum is no hop away, by a way no higher than its lowest hop. The film wasn't annealed about it. Only the ion F⁻ was searched, between the film's atoms or in the place of an O that it pushes out. The first starts lay within about 3.5 Å of the chosen O, and were followed wherever they relaxed to. A formation energy has the Fermi level at the same method's conduction edge, counts F from ½F₂ at rest, and has Kumagai and Oba's correction for a charge's images. The edges are from a 2×2×2 mesh through Γ. Electrons that spread over more than a quarter of the atoms are the band's, and give no value. Atoms' charges and spins, lengths and harmonic wavenumbers are r²SCAN's, the last with all but the defect's own atoms held. A free energy adds the ideal gases, those atoms' modes and an O₂'s spin states, less the chosen O's three modes for each O of the film that those atoms include or replace, and no other change in the film's vibrations or edges. To see whether the glass itself had relaxed, each of r²SCAN's forms was undone and relaxed, which can miss a gain. A form one hop away wasn't, and may include one. It's the end of a hop that was recorded, and others may end lower. In, Ga and Zn count as bonded to O, F or N within 2.65, 2.35 and 2.5 Å, and to Cl within 0.35 more. Two anions are bonded within 2.1 Å, or 2.3 with Cl. A metal's count of O leaves out an added O₂. Its bond to O is broken or made if it passes that length by 0.15 Å on both sides. Coordinates are in Å from the middle of the defect's anions, or from the O that has most of a lone hole, as are a form's distances to the chosen site and to other forms. The film's change leaves out any atom that is added or taken out, with its bonds.", "film's_making": "The film is modelled by 6 cubic, periodic and stoichiometric cells of 156 atoms, with no surface and no hydrogen of their own. A learned potential cooled each from a melt, at 10 K/ps from 1,900 to 700 K, at no pressure. 2 more of this film's cells were dropped for beginning to crystallise. r²SCAN relaxed the cells to zero pressure, though a cube keeps a shear stress of about 1 GPa, and aged them: it put a vacancy (neutral, and +2) or a proton at each O, or a hydride beside each metal atom, relaxed, undid that and relaxed again, and kept any form that was over 0.04 eV lower with no O–O or metal–metal bond. A wider search can still find lower ones. A sputtered or ALD film isn't made so, and its structure may differ.", "known_errors": "At 30 sites of ten such defects in three compositions, r²SCAN's search was repeated with up to twice the starts and other random shakes. Of their 55 forms, 51 kept their energy within 0.05 eV. The other four differed by 0.3 to 0.5 eV (20 to 35% of r²SCAN's mean gap), two each way, so a search can miss a lower form. In cells four times as large, relaxed again in r²SCAN at the lower cutoff and with no new search, 55 formation energies moved by 0.13 eV, and 39 levels by 0.12 (root mean squares; both about 9% of that gap). Those of charged added O, of two holes and of two trapped electrons moved by up to 0.5. At the same structures, 16 r²SCAN levels differed in VASP by 0.04 eV, and 47 formation energies by 0.08 (root mean squares; 3 and 6% of that gap).", "lab_check": "No energy or level of this defect in an amorphous film was compared with a measurement, so those and their trends with composition are unchecked. In crystals, the enthalpies of making ZnF₂ and GaF₃ from their metals' oxides and F₂, with O₂ given off, were compared with measured ones, at 298 K and with r²SCAN's harmonic modes. HSE06's were 2.5% off (0.05 eV for each F; a root mean square), within our bar of 0.2 eV, r²SCAN's and DD-PBE0's 3%, and HISS's 6%. HSE06's gap of amorphous InGaZnO₄ is 21% under measured ones, and DD-PBE0's and HISS's are 8 to 9% over.", "cell": {"atoms": "In12 Ga12 Zn48 O84", "side_Å": 12.46, "film's_density_g/cm³": 5.7}, "site": "cell 3, site 128, an O that was chosen at random, apart from its cell's others", "cell's_gap_eV": {"r²SCAN": 1.22, "HSE06": 2.38, "DD-PBE0": 3.29, "HISS": 3.27, "HSE06, relaxed": 2.44}, "calculated_static_permittivity_in_the_correction": 12.2, "charges": [{"charge": "−1", "starting_structures": "45", "it_is": "a fluoride ion", "its_anions": [{"atom": "F", "its_metals_(and_how_many_O_each_has)": "Ga at 2.00 Å (4 O), Zn at 2.14 Å (3 O), Zn at 2.50 Å (4 O)", "Bader_charge_e": -0.8}], "from_the_chosen_site_Å": 5.31, "film's_change": {"furthest_move": "Zn by 0.55 Å", "move_over_0.5_Å": "1 Zn", "bonds_broken": "1 Zn–O"}, "atoms_within_3.5_Å_xyz": "F 0.00 0.00 0.00; Ga -0.82 0.72 1.68; Zn -1.44 1.17 -1.07; Zn 2.15 0.43 1.20; O -0.98 2.27 0.46; O -2.24 -0.44 1.45; O 0.69 0.39 2.63; Zn -1.59 -2.16 0.74; O -1.20 -2.28 -1.15; O 2.57 -1.24 0.39; O -1.48 0.32 -2.74; Zn 1.51 -2.60 1.26; O -0.16 -2.42 2.20; O 2.11 2.39 0.83; Zn 2.78 -0.93 -1.60", "its_own_atoms'_wavenumbers_cm⁻¹": [360, 253, 198], "formation_energy_eV": {"r²SCAN": -3.05, "HSE06": -3.09, "DD-PBE0": -3.51, "HISS": -3.74, "HSE06, relaxed": -3.11}, "of_which_the_images'_correction_in_r²SCAN_eV": 0.11, "to_add_for_a_free_energy_eV": {"against": "1 bar of F₂", "100 °C": 0.32, "250 °C": 0.44}}], "note_on_the_runs": "A run of rough relaxations has up to four, with the time of all and the steps of the longest.", "run_times": ["rough r²SCAN relaxations of a search, in our DFT code, 13 runs (156 to 157 atoms): 64 to 1,544 s each on 4 vCPUs (AMD EPYC, Intel Xeon).", "relaxations with a learned potential, and not DFT (157 atoms): 6 s on one shared H100.", "r²SCAN relaxation and single point, in our DFT code (157 atoms): 634 s on 8 vCPUs (Intel Xeon).", "single points in HSE06, DD-PBE0, HISS, with the search for lower states, in our DFT code (157 atoms): 52 s on one H100.", "HSE06 relaxation and single point, in our DFT code (157 atoms): 23 s on one H100.", "r²SCAN force constants by finite differences, in our DFT code, 2 runs (156 to 157 atoms): 256 to 501 s each on 8 vCPUs (AMD EPYC, Intel Xeon).", "the molecule F₂ in each method, with its modes, in our DFT code (2 atoms): 183 s on 8 vCPUs (AMD EPYC).", "rough r²SCAN relaxations of a search, in our DFT code (156 atoms): 44 s on 8 vCPUs (AMD EPYC).", "r²SCAN relaxation and single point, in our DFT code (156 atoms): 13 s on one H200.", "single points in HSE06, DD-PBE0, HISS, with the search for lower states, in our DFT code (156 atoms): 42 s on one H200.", "HSE06 relaxation and single point, in our DFT code (156 atoms): 19 s on one H200.", "single points in r²SCAN, HSE06, DD-PBE0, HISS, with the search for lower states, in our DFT code (156 atoms): 111 s on one H200.", "single points in HSE06, with the search for lower states, in our DFT code (156 atoms): 31 s on one H200."]}